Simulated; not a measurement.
{"subject": "Diffusion of one Co adatom at a close-packed step of Ir(100)", "series": ["Adatoms at a close-packed step of Ir(100), in which the adatom changes", "Co adatoms at a close-packed step of metals' fcc (100) faces, in which the substrate's metal changes"], "substrate": "The cell has Ir₈₀ and one adatom, in 10.84 × 12.42 Å at 84°, and is 23.5 Å high. It was cut from the fcc crystal (a = 3.834 Å in r²SCAN+rVV10), with close-packed rows along x, and its lowest 40 atoms are held. The slab is the vicinal (9 1 1) face, whose straight steps have no kinks and lie only four or five rows apart. The clean slab was relaxed in each semilocal method, also from one random shake, which found nothing lower by over 0.02 eV. No other reconstruction was tried, whatever the real face does.", "method": {"r²SCAN+rVV10": "Plane-wave PAW in the DFT code, with a cutoff of 570 eV (the middle of a smooth one), 3 × 3 k-points centred on Γ, Gaussian smearing of 0.15 eV extrapolated to zero, and a dipole correction. Spin is collinear, with a free moment. Each site and saddle is converged to 0.03 eV/Å on DFT's own forces, and each saddle's DFT curvature along its path is negative or nearly zero, unless a doubt says otherwise. Forces had an SCF tolerance of 1e-6 eV an atom, which is looser than the default. Each energy had the default, and the program's search for lower electronic states.", "PBEsol": "Converged in the same way at its own lattice constant (-0.1%), with a cutoff of 420 eV. Its points began at r²SCAN+rVV10's, and it had no search of its own for other sites or paths.", "RPBE": "Converged in the same way at its own lattice constant (+1.4%), with a cutoff of 420 eV. Its points began at r²SCAN+rVV10's, and it had no search of its own for other sites or paths.", "search": "The learned potential PET-OMat-S v1.0.0, corrected to this case's 33 r²SCAN+rVV10 points, proposed the structures. From 23 unlike places it found 4 sites and traced 6 paths between sites, and 1 exchange with one surface atom, of which DFT followed the lowest if it came within about 0.6 eV of the hops. Every energy here is DFT's, but which sites a saddle joins, and the stability of each point in other directions, rest on that corrected potential.", "left_out": "The energies have no zero-point or thermal part, and no spin–orbit coupling. The cell is neutral, and the surface has no defects but those named."}, "known_errors": ["Against 5 measured barriers along steps, r²SCAN+rVV10's median error is 35% (0.27 eV), and against 10 measured Ehrlich–Schwoebel barriers it is 0.15 eV (120% of their mean size), with 0.68 eV the worst. PBEsol's are 39% and 136%, and RPBE's 30% and 98%. Always guessing the median measured value would err by 18% and 0.05 eV (44%), so both miss our marks. It was noticed afterwards that one measured descent probably counts from a trap at the step's brink. Counted so, r²SCAN+rVV10's median error falls to 0.10 eV (85%), which still misses. Real steps have kinks, at which descent can be easier. On flat faces, mostly of metals, r²SCAN+rVV10's barriers have a median error of 26% against 87 measurements, which misses our mark of 20%.", "Against 26 measured adsorption energies of metal atoms, nearly all on metals, r²SCAN+rVV10's median error is 26% (0.53 eV; always guessing the measured median gives 15%), and it binds too strongly in 21. That misses our mark of 10%.", "A harder search from other starts, begun on another potential, was made for 7 random cases of this sort (1 slower one had not ended, and may do worse). It changed none of 27 barriers by over 0.03 eV, and 1 more had a value in only one of the searches. Rearranged structures are only met by chance, and it met one over 0.1 eV below the usual search's lowest in none of those cases.", "In 4 random cases at steps, one more layer with a finer k-mesh and more vacuum changed barriers by a mean of 0.02 eV (4% of their mean size) and at most 0.05 eV, and adsorption energies by a mean of 0.01 eV (1% or less of their mean size) and at most 0.01 eV. It changed one case's Ehrlich–Schwoebel barriers by more, from +0.09 to -0.06 eV by a hop, and from -0.07 to -0.16 by exchange. Wider terraces weren't tried. "], "meanings": "An adsorption energy is from the clean slab and the free atom, and is negative where the atom binds. The terrace's hop runs along the step, between the first and second rows behind the edge's own. A barrier for descending counts from the lowest site at the brink, or from the terrace's if the brink has none. An Ehrlich–Schwoebel barrier is the descent's saddle less that of the terrace's hop. In an exchange the adatom takes the place of an atom of the edge, and pushes it out to the step's foot. Exchange on the terrace and along the foot isn't covered, though on some (100) faces it is the terrace's easier move.", "energies_eV": {"barrier for hopping on the terrace": {"r²SCAN+rVV10": 0.952, "PBEsol": 0.971, "RPBE": 0.854}, "barrier for hopping along the step's foot": {"r²SCAN+rVV10": 0.748, "PBEsol": 0.917, "RPBE": 0.767}, "barrier for descending by a hop": {"r²SCAN+rVV10": 1.174, "PBEsol": 1.264, "RPBE": 1.029}, "Ehrlich–Schwoebel barrier, by a hop": {"r²SCAN+rVV10": 0.314, "PBEsol": 0.337, "RPBE": 0.237}, "barrier for descending by exchange": {"r²SCAN+rVV10": 1.68, "PBEsol": 1.586, "RPBE": 1.418}, "Ehrlich–Schwoebel barrier, by exchange": {"r²SCAN+rVV10": 0.819, "PBEsol": 0.659, "RPBE": 0.626}, "energy at the step's foot, from the terrace": {"r²SCAN+rVV10": -0.246, "PBEsol": -0.306, "RPBE": -0.199}, "adsorption energy at the step's foot": {"r²SCAN+rVV10": -5.344, "PBEsol": -5.906, "RPBE": -4.519}}, "agreement_between_methods": ["The barrier for hopping along the step's foot spans 0.169 eV among these 3 methods, or 21% of their mean size.", "The adsorption energy at the step's foot spans 1.387 eV among these 3 methods, or 26% of their mean size.", "Of descent by a hop and descent by exchange, descent by a hop is lower in r²SCAN+rVV10, PBEsol and RPBE.", "They agree on the sign of each energy that more than one of them gives."], "rates_per_second": {"about": "At 25, 100, 250 and 400 °C, for crossing one copy of that saddle from the site that its barrier counts from, by transition-state theory with no tunnelling or recrossing. Every method takes r²SCAN+rVV10's prefactors, which treat the adatom alone, on a held slab, as a quantum harmonic oscillator. The prefactors haven't been checked against measurements, and an error of 0.1 eV in a barrier changes a rate 49-fold at 25 °C and 5.6-fold at 400 °C.", "hopping on the terrace": {"prefactor": "5.4e12, 5.4e12, 5.3e12, 5.3e12 (from vibrations of 4.9, 5.0 and 6.3 THz at the site, and 4.5 and 6.4 THz across the saddle)", "r²SCAN+rVV10": "4.4e-4, 7.5e-1, 3.6e3, 4.0e5", "PBEsol": "2.1e-4, 4.1e-1, 2.4e3, 2.9e5", "RPBE": "2.0e-2, 1.6e1, 3.2e4, 2.2e6", "fastest_over_slowest": "95, 38, 13, 7.5"}, "hopping along the step's foot": {"prefactor": "7.4e12, 7.3e12, 7.2e12, 7.2e12 (from vibrations of 4.8, 4.9 and 6.5 THz at the site, and 3.1 and 7.0 THz across the saddle)", "r²SCAN+rVV10": "1.7e0, 5.7e2, 4.5e5, 1.8e7", "PBEsol": "2.3e-3, 3.0e0, 1.1e4, 9.8e5", "RPBE": "8.0e-1, 3.2e2, 2.9e5, 1.3e7", "fastest_over_slowest": "7.2e2, 1.9e2, 42, 18"}, "descending by a hop": {"prefactor": "4.5e12, 4.5e12, 4.4e12, 4.4e12 (from vibrations of 4.3, 4.4 and 6.2 THz at the site, and 4.1 and 6.4 THz across the saddle)", "r²SCAN+rVV10": "6.4e-8, 6.2e-4, 2.2e1, 7.2e3", "PBEsol": "1.9e-9, 3.8e-5, 3.0e0, 1.5e3", "RPBE": "1.8e-5, 5.7e-2, 5.4e2, 8.8e4", "fastest_over_slowest": "9.4e3, 1.5e3, 1.8e2, 57"}, "descending by exchange": {"prefactor": "5.4e12, 5.4e12, 5.3e12, 5.3e12 (assumed to be that for hopping on the terrace, so these rates may be tenfold off or more)", "r²SCAN+rVV10": "2.2e-16, 1.1e-10, 3.5e-4, 1.4e0", "PBEsol": "8.5e-15, 2.0e-9, 2.8e-3, 7.1e0", "RPBE": "5.8e-12, 3.8e-7, 1.2e-1, 1.3e2", "fastest_over_slowest": "2.7e4, 3.5e3, 3.3e2, 92"}}, "sites_and_saddles_in_r²SCAN+rVV10": {"terrace site": {"nearest_neighbours_A": "1 Ir at 2.47, 3 Ir at 2.48", "distance_beyond_the_edge's_row_A": -4.02, "height_over_the_edge's_row_A": 1.65, "most_displaced_atom_of_the_slab": "Ir, by 0.06 Å", "adatom's_Bader_charge_e": 0.51, "adatom's_Hirshfeld_moment_muB": 2.39, "cell's_moment_muB": 3.09, "change_in_the_work_function_eV": -0.3, "atoms_around_the_adatom_A": "Co 0.00 0.00 0.00; Ir -1.37 1.58 -1.32; Ir 1.37 1.58 -1.32; Ir 1.37 -1.14 -1.72; Ir -1.37 -1.14 -1.72; Ir 0.00 0.48 -3.35"}, "saddle on the terrace": {"energy_over_the_terrace_site_eV": 0.952, "nearest_neighbours_A": "1 Ir at 2.34, 1 Ir at 2.35", "distance_beyond_the_edge's_row_A": -4.02, "height_over_the_edge's_row_A": 1.96, "most_displaced_atom_of_the_slab": "Ir, by 0.09 Å", "adatom's_Bader_charge_e": 0.47, "adatom's_Hirshfeld_moment_muB": 2.26, "cell's_moment_muB": 2.72, "change_in_the_work_function_eV": -0.48, "adatom's_rough_share_of_the_motion_along_the_path": 0.99, "atoms_around_the_adatom_A": "Co 0.00 0.00 0.00; Ir 0.00 -1.14 -2.05; Ir 0.00 1.68 -1.63; Ir 2.72 -1.07 -2.04; Ir -2.72 -1.07 -2.04; Ir -2.72 1.61 -1.65; Ir 2.72 1.61 -1.65; Ir -1.36 0.52 -3.64; Ir 1.35 0.52 -3.64"}, "site at the brink": {"energy_over_the_terrace_site_eV": 0.092, "nearest_neighbours_A": "2 Ir at 2.49, 2 Ir at 2.50", "distance_beyond_the_edge's_row_A": -1.3, "height_over_the_edge's_row_A": 1.63, "most_displaced_atom_of_the_slab": "Ir, by 0.04 Å", "adatom's_Bader_charge_e": 0.46, "adatom's_Hirshfeld_moment_muB": 2.34, "cell's_moment_muB": 2.77, "change_in_the_work_function_eV": -0.34, "atoms_around_the_adatom_A": "Co 0.00 0.00 0.00; Ir 1.38 -1.14 -1.73; Ir -1.38 -1.14 -1.73; Ir -1.37 1.55 -1.40; Ir 1.37 1.55 -1.39; Ir 0.00 0.47 -3.38"}, "saddle of the descent by a hop": {"energy_over_the_terrace_site_eV": 1.266, "nearest_neighbours_A": "2 Ir at 2.36", "distance_beyond_the_edge's_row_A": 0.95, "height_over_the_edge's_row_A": 1.7, "most_displaced_atom_of_the_slab": "Ir, by 0.06 Å", "adatom's_Bader_charge_e": 0.44, "adatom's_Hirshfeld_moment_muB": 2.31, "cell's_moment_muB": 2.64, "change_in_the_work_function_eV": -0.57, "adatom's_rough_share_of_the_motion_along_the_path": 0.99, "atoms_around_the_adatom_A": "Co 0.00 0.00 0.00; Ir -1.40 -0.65 -1.79; Ir 1.40 -0.65 -1.79; Ir 0.00 1.00 -3.26; Ir 0.00 -1.75 -3.79; Ir 1.36 -3.33 -2.18; Ir -1.36 -3.33 -2.18"}, "saddle of the descent by exchange": {"energy_over_the_terrace_site_eV": 1.772, "nearest_neighbours_A": "1 Ir at 2.28, 1 Ir at 2.36, 1 Ir at 2.41, 1 Ir at 2.67", "distance_beyond_the_edge's_row_A": -0.63, "height_over_the_edge's_row_A": 0.76, "most_displaced_atom_of_the_slab": "Ir, by 1.49 Å, with its neighbours 1 Co at 2.28, 1 Ir at 2.45, 1 Ir at 2.63, 1 Ir at 2.66 Å", "adatom's_Bader_charge_e": 0.51, "adatom's_Hirshfeld_moment_muB": 2.14, "cell's_moment_muB": 2.76, "change_in_the_work_function_eV": -0.2, "adatom's_rough_share_of_the_motion_along_the_path": 0.62, "atoms_around_the_adatom_A": "Co 0.00 0.00 0.00; Ir -0.95 2.07 -0.06; Ir -0.68 -2.02 -1.00; Ir 2.20 0.75 -0.62; Ir 0.69 -0.31 -2.57; Ir 2.07 -1.92 -0.99; Ir 0.72 2.41 -2.06; Ir -1.98 -0.33 -2.60; Ir -3.24 0.84 -0.62; Ir -2.01 2.42 -2.24; Ir -3.33 -1.91 -1.01"}, "site at the step's foot": {"energy_over_the_terrace_site_eV": -0.246, "nearest_neighbours_A": "2 Ir at 2.47, 2 Ir at 2.55, 1 Ir at 2.70", "distance_beyond_the_edge's_row_A": 2.72, "height_over_the_edge's_row_A": -0.13, "most_displaced_atom_of_the_slab": "Ir, by 0.05 Å", "adatom's_Bader_charge_e": 0.54, "adatom's_Hirshfeld_moment_muB": 2.25, "cell's_moment_muB": 2.71, "change_in_the_work_function_eV": -0.16, "atoms_around_the_adatom_A": "Co 0.00 0.00 0.00; Ir 1.39 -1.05 -1.75; Ir -1.40 -1.05 -1.75; Ir 1.36 1.61 -1.43; Ir -1.36 1.61 -1.43; Ir 0.00 -2.68 -0.28; Ir 0.00 0.57 -3.48; Ir 2.73 -2.72 -0.28; Ir -2.73 -2.72 -0.28"}, "saddle along the step's foot": {"energy_over_the_terrace_site_eV": 0.502, "nearest_neighbours_A": "1 Ir at 2.35, 1 Ir at 2.64, 1 Ir at 2.73, 1 Ir at 2.74", "distance_beyond_the_edge's_row_A": 2.42, "height_over_the_edge's_row_A": 0.29, "most_displaced_atom_of_the_slab": "Ir, by 0.15 Å", "adatom's_Bader_charge_e": 0.54, "adatom's_Hirshfeld_moment_muB": 2.28, "cell's_moment_muB": 2.59, "change_in_the_work_function_eV": -0.24, "adatom's_rough_share_of_the_motion_along_the_path": 0.99, "atoms_around_the_adatom_A": "Co 0.00 0.00 0.00; Ir -0.01 -0.72 -2.24; Ir -0.01 1.95 -1.77; Ir 1.33 -2.29 -0.63; Ir -1.35 -2.29 -0.63; Ir 2.72 -0.67 -2.10; Ir -2.74 -0.67 -2.10; Ir 2.70 1.97 -1.81; Ir -2.72 1.97 -1.81; Ir 1.35 0.93 -3.84; Ir -1.37 0.93 -3.84"}}, "clean_surface": {"work_function_eV": {"r²SCAN+rVV10": 5.59, "PBEsol": 5.56, "RPBE": 5.28}}, "free_atom": {"moment_muB": {"r²SCAN+rVV10": 3.0, "PBEsol": 3.0, "RPBE": 3.0}}, "run_times": ["r²SCAN+rVV10 relaxation of a bulk metal in the DFT code (1 atoms): 12 s on 8 vCPUs (AMD EPYC).", "r²SCAN+rVV10 relaxation of a clean slab (80 atoms): 917 s on 16 vCPUs (AMD EPYC).", "search for sites and paths on the learned potential PET-OMat-S v1.0.0 (81 atoms): 285 s on 8 vCPUs (AMD EPYC).", "r²SCAN+rVV10 single points that steer the search in the DFT code, 9 runs (81 atoms): 312 to 1,904 s each on 16 vCPUs (AMD EPYC, AMD EPYC 9755, Intel Xeon, Intel Xeon Platinum 8375C).", "search for sites and paths on the learned potential PET-OMat-S v1.0.0, corrected to the DFT points so far, 3 runs (81 atoms): 165 to 280 s each on 8 vCPUs (AMD EPYC).", "r²SCAN+rVV10 points that settle a minimum, and its search for lower states, in the DFT code, 3 runs (81 atoms): 1,060 to 1,210 s each on 16 vCPUs (Intel Xeon).", "r²SCAN+rVV10 points that settle a saddle, and its search for lower states, in the DFT code, 4 runs (81 atoms): 2,638 to 5,847 s each on 16 vCPUs (Intel Xeon).", "r²SCAN+rVV10 single point of a clean slab, with the search for lower states, in the DFT code (80 atoms): 865 s on 16 vCPUs (AMD EPYC).", "r²SCAN+rVV10 states of a free atom in the DFT code (1 atoms): 275 s on 8 vCPUs (AMD EPYC).", "r²SCAN+rVV10 single points for the adatom's vibrations in the DFT code, 6 runs (81 atoms): 1,372 to 4,358 s each on 16 vCPUs (AMD EPYC, AMD EPYC 9755, Intel Xeon).", "PBEsol relaxation of a bulk metal in the DFT code (1 atoms): 8 s on 8 vCPUs (AMD EPYC).", "PBEsol relaxation of a clean slab, 2 runs (80 atoms): 46 to 311 s each on 16 vCPUs (AMD EPYC).", "PBEsol single point of a clean slab, with the search for lower states, in the DFT code (80 atoms): 323 s on 16 vCPUs (AMD EPYC).", "PBEsol states of a free atom in the DFT code (1 atoms): 26 s on 8 vCPUs (AMD EPYC).", "PBEsol points that settle a minimum, and its search for lower states, in the DFT code, 3 runs (81 atoms): 304 to 690 s each on 16 vCPUs (AMD EPYC, Intel Xeon).", "PBEsol points that settle a saddle, and its search for lower states, in the DFT code, 4 runs (81 atoms): 494 to 1,807 s each on 16 vCPUs (AMD EPYC, Intel Xeon).", "RPBE relaxation of a bulk metal in the DFT code (1 atoms): 9 s on 8 vCPUs (AMD EPYC).", "RPBE relaxation of a clean slab, 2 runs (80 atoms): 50 to 303 s each on 16 vCPUs (AMD EPYC).", "RPBE single point of a clean slab, with the search for lower states, in the DFT code (80 atoms): 371 s on 16 vCPUs (AMD EPYC).", "RPBE states of a free atom in the DFT code (1 atoms): 30 s on 8 vCPUs (AMD EPYC).", "RPBE points that settle a minimum, and its search for lower states, in the DFT code, 3 runs (81 atoms): 467 to 1,184 s each on 16 vCPUs (AMD EPYC, Intel Xeon).", "RPBE points that settle a saddle, and its search for lower states, in the DFT code, 4 runs (81 atoms): 757 to 3,197 s each on 16 vCPUs (AMD EPYC, Intel Xeon)."]}